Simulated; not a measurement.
{"formula": "TlBi2ScO6", "space_group": "R3", "property": "relaxed structure and formation energy", "method": {"name": "r²SCAN", "program": "dft", "known_error": "On oxides and halides in our tests, it missed measured formation enthalpies by 0.07 eV per atom and volumes by 1% on average. Its competing phases and elements may have used any of our builds. Put on one zero, their energies agreed within 0.13 meV per atom in nine of ten, but about one magnetic run in fifty ended in another state."}, "notes": ["A learned potential took the relaxation's first steps, and DFT finished it. No distortion of lower symmetry was looked for, except any that an order of spins or orbitals brings, so the crystal may be unstable against one.", "The values with spin–orbit coupling rest on a further run, with no atom moved. All the others leave it out. In our tests on four compounds of Pb, formation energies lay 0.12 eV per atom below measured enthalpies on average without the coupling, and 0.03 below with it.", "The hull is built from a list of measured and predicted phases of these elements, in the same method. Most of those were relaxed by a learned potential and then loosely by DFT, which in a few left the potential's cell as it was.", "In our tests the cohesive energies of 22 transition metals missed by 0.4 eV per atom on average, and a compound carries its elements' errors in proportion.", "Without spin–orbit coupling, which lowers free atoms of Tl, Pb, Bi and Po, the cohesive energy is too high.", "A label such as Bi1 counts that element's sites, in the structure's order.", "Our list of phases has no other structure of this formula, so none was compared.", "The gap in r²SCAN is typically 20 to 30% too narrow, by our tests."], "structure": {"cell": {"a": 5.89, "c": 14.664}, "sites": [["Tl", "3a", 0, 0, 0], ["Bi", "3a", 0, 0, 0.2191], ["Bi", "3a", 0, 0, 0.7231], ["Sc", "3a", 0, 0, 0.5073], ["O", "9b", 0.0212, 0.4202, 0.783], ["O", "9b", 0.043, 0.7589, 0.6131]], "relaxed_in": "r²SCAN", "before_relaxation": {"source": "a calculated one from the Alexandria database", "space_group": "R3", "cell": {"a": 5.911, "c": 14.956}, "sites": [["Tl", "3a", 0, 0, 0], ["Bi", "3a", 0, 0, 0.2184], ["Bi", "3a", 0, 0, 0.7222], ["Sc", "3a", 0, 0, 0.5065], ["O", "9b", 0.0174, 0.4078, 0.7812], ["O", "9b", 0.0342, 0.7494, 0.6106]]}}, "values": {"formation_energy_eV_per_atom": -1.76, "energy_above_hull_meV_per_atom": 42, "cohesive_energy_eV_per_atom": 4.53, "band_gap_eV": 2.78, "gap_is_direct": false, "least_direct_gap_eV": 2.97, "density_g_per_cm3": 8.63, "volume_Å3_per_atom": 14.68, "magnetic_order": "none", "formation_energy_with_spin_orbit_eV_per_atom": -1.658, "band_gap_with_spin_orbit_eV": 2.69, "least_direct_gap_with_spin_orbit_eV": 2.84, "dimensions_of_bonding": 3, "is_polar": true, "nearest_neighbours_Å": {"Sc–O": 2.07, "Tl–O": 2.18, "Bi–O": 2.25}, "neighbours": {"Tl": "6 O (3 at 2.18 and 3 at 2.39 Å) [TlO₆ octahedron, angles 75 to 108°]", "Bi1": "6 O (3 at 2.26 and 3 at 2.54 Å)", "Bi2": "6 O (3 at 2.25 and 3 at 2.57 Å)", "Sc": "6 O (3 at 2.07 and 3 at 2.20 Å) [ScO₆ octahedron, angles 76 to 104°]", "O1": "1 Sc at 2.07 Å, 2 Bi at 2.26 and 2.57 Å and 1 Tl at 2.39 Å", "O2": "1 Tl at 2.18 Å, 1 Sc at 2.20 Å and 2 Bi at 2.25 and 2.54 Å"}, "shortest_distances_of_other_pairs_Å": {"Bi–Sc": 3.16, "Tl–Bi": 3.21}, "lowest_mixture_of_other_formulas": [{"formula": "Bi2O3", "space_group": "P2_1/c", "share_of_atoms": 0.5, "formation_energy_eV_per_atom": -1.284, "structure_is_from": "the Materials Project"}, {"formula": "Sc2O3", "space_group": "Ia-3", "share_of_atoms": 0.25, "formation_energy_eV_per_atom": -3.857, "structure_is_from": "the Materials Project"}, {"formula": "Tl2O3", "space_group": "Ia-3", "share_of_atoms": 0.25, "formation_energy_eV_per_atom": -0.783, "structure_is_from": "the Materials Project"}], "energy_above_that_mixture_meV_per_atom": 42}, "notes_on_the_results": {"notes": ["Through its 6 O, Tl shares a face with 1 Bi, edges with 3 Bi, and corners with 3 Bi and 6 Sc. Through its 6 O, Bi1 shares a face with 1 Tl, edges with 3 Sc, and corners with 3 Tl and 6 Bi (Bi–O–Bi 119 to 124°). Through its 6 O, Bi2 shares a face with 1 Sc, edges with 3 Tl, and corners with 6 Bi (Bi–O–Bi 119 to 124°) and 3 Sc. Through its 6 O, Sc shares a face with 1 Bi, edges with 3 Bi, and corners with 6 Tl and 3 Bi.", "The formation energy is relative to hcp Tl, rhombohedral Bi, hcp Sc (ferromagnetic in r²SCAN, unlike the real metal; the moments lower that metal by about 40 meV per Sc atom) and O₂ molecules.", "No moments survive from a start with parallel spins.", "The band gap is indirect, from the zone-boundary point k = (0, 0, 1.5) to the zone-boundary point k = (0, 0.5, 1). The least direct gap lies at a point near k = (0.34, −0.28, 1.01). Here k is in the reciprocal axes of the conventional cell."]}, "run_times": {"relaxation_and_ground_state": ["The learned potential PET-MAD, first guess at the structure, which DFT may not use (10 atoms): 10 s on 4 vCPUs (Intel Xeon).", "r²SCAN single point, 3 runs (10 atoms): from 10 s (50 k-points) to 18 s (320 k-points) on 4 vCPUs (Intel Xeon), summing to 42 s.", "r²SCAN relaxation (10 atoms, 4×4×4 k-mesh, 6 steps): 16 s on 4 vCPUs (Intel Xeon).", "r²SCAN single point with band energies, 3 runs (10 atoms, 4×4×4 k-mesh): from 11 s (bands at 15 k-points) to 21 s (bands at 47 k-points) on 4 vCPUs (Intel Xeon), summing to 49 s.", "r²SCAN+SOC single point with band energies (10 atoms, 50 k-points, bands at 11 k-points): 8 s on 16 vCPUs (Intel Xeon).", "Together these used 9.9 vCPU-minutes."]}}